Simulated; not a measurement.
{"formula": "SrNiO3", "space_group": "P6_3/mmc", "property": "dielectric response", "method": {"name": "r²SCAN+U (U = 2.4 eV on Ni) perturbation theory, at 0 K", "program": "dft", "known_error": "In our tests against measurements, in r²SCAN without a U, electronic permittivities over 5, in transition metals' compounds, were typically 16% too high (12 crystals)."}, "notes": ["The indices and the reflectance, at normal incidence, hold well below the gap and above the vibrations, and the polarisability is by Clausius and Mossotti's relation. A single permittivity is a mean over directions, and the single index and the reflectance follow from the mean electronic permittivity. The principal indices are listed lowest first, and the birefringence is their spread.", "Tensors have x along a and y in the plane of a and b, and a Born tensor is that of the atom at its site's listed position, with a row for each direction of the field.", "The listed frequencies are harmonic, at Γ and transverse, with each degenerate set given once, and a negative one is imaginary. Stability away from Γ wasn't calculated.", "The remaining notes are on the crystal's structure and ground state.", "In a compound of low-spin Fe, Co or Ni without moments, the gap in r²SCAN+U can be too wide as well as too narrow."], "caution": "The crystal's structure or ground state is in some doubt; see the notes after the results.", "structure": {"cell": {"a": 5.379, "c": 4.734}, "sites": [["Sr", "2c", "1/3", "2/3", 0.25], ["Ni", "2a", 0, 0, 0], ["O", "6h", 0.8459, 0.6918, 0.25]], "relaxed_in": "r²SCAN+U (U = 2.4 eV on Ni)", "starting_structure": "a calculated one from the Materials Cloud three-dimensional crystals database, as copied in the data set Massive Atomic Diversity"}, "values": {"static_permittivity": null, "electronic_permittivity": 5.62, "ionic_permittivity": null, "refractive_index": 2.37, "principal_refractive_indices": [2.118, 2.118, 2.811], "birefringence": 0.694, "reflectance_below_the_gap": 0.165, "electronic_polarisability_Å3_per_formula_unit": 8.59, "static_permittivity_tensor": null, "electronic_permittivity_tensor": [[4.48, 0, 0], [0, 4.48, 0], [0, 0, 7.9]], "born_charges_e": [{"site": "Sr", "mean": 2.88, "tensor": [[2.98, 0, 0], [0, 2.98, 0], [0, 0, 2.69]]}, {"site": "Ni", "mean": 2.39, "tensor": [[1.15, 0, 0], [0, 1.15, 0], [0, 0, 4.88]]}, {"site": "O", "mean": -1.76, "tensor": [[-0.84, 0, 0], [0, -1.91, 0], [0, 0, -2.52]]}], "infrared_active_frequencies_cm-1": [-46, 150, 434, 494, 632], "permittivity_that_each_adds": null, "other_optical_frequencies_cm-1": [82, 142, 143, 299, 328, 352, 445, 466, 505, 544, 554, 660, 679], "highest_polar_longitudinal_frequency_cm-1": 683}, "ground_state": {"method": "r²SCAN+U", "program": "dft", "energy_above_hull_meV_per_atom": 17, "magnetic_order": "none"}, "notes_on_the_results": {"notes": ["The static permittivity is too unsure to count as a result. A vibration at Γ is imaginary, at 46i cm⁻¹, so in r²SCAN+U the crystal would distort, unless zero-point motion or heat holds it. The ions' response holds only at a minimum. Moving the atoms along the vibration at 46i cm⁻¹ would lower the space group to P6_3mc. From the electrons and the real vibrations alone, the static permittivity would be 12.5 in the plane of a and b and 13.0 along c, with a mean of 12.7.", "The lowest optical vibration's kinetic energy is 55% Sr, 23% Ni and 22% O, and the highest one's 57% O and 43% Ni.", "The structure's symmetry forbids piezoelectricity.", "The remaining notes are on the crystal's structure and ground state.", "The crystal lies 17 meV per atom above another structure of this formula, one from our own calculations in space group Pnma."]}, "run_times": {"this_property": ["r²SCAN+U DFPT Γ-point phonons, permittivity and Born charges with their ground state (10 atoms, 150 k-points, 6×6×6 k-mesh for the field's response in a reduced basis): 3.2 min on 16 vCPUs (AMD EPYC)."]}}